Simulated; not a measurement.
{"material": "amorphous W₇₁Ni₂₉", "family": "amorphous metals", "design": {"base": "W", "second": "Ni", "second_percent": 29, "third": null, "third_percent": 0, "fourth": null, "fourth_percent": 0}, "nominal_atomic_percent": {"Ni": 29.0, "W": 71.0}, "method": "One cell of this glass, which learned potentials quenched from the melt and DFT then relaxed. One cell's values scatter about the glass's. So fast a quench leaves more disorder than a real glass has, and the composition may really crystallise or unmix. VASP then calculated the cells in r²SCAN at one k-point, without spin. A cell counts as relaxed if no force is over 0.15 eV/Å. For the moduli, our DFT code relaxed the atoms of this cell further, to a tolerance of 0.01 eV/Å, in r²SCAN at one k-point, at VASP's volume and with spin treated as in VASP. No atom moved by more than 0.03 Å. Our DFT code then relaxed the atoms again under each of six strains, at ±1%. A cell gives no moduli if an atom then moves by over 0.15 Å. One k-point is coarse for a metal, so a finer mesh could move the moduli either way. The moduli are Voigt's averages, an upper bound. Neighbours are counted within the mean of their solid-angle shells, and their means are over the atoms. The mean bond length averages each kind of bond's median. The formation energy is from the elements' crystals and molecules, whose runs had their own cutoff and k-meshes, with no correction.", "check_against_measurements": {"summary": "Against measurements on amorphous metals, this method's mean error, and its root-mean-square error in a change, were: density 3% high and 9% (31 cases); Young's modulus 9% low and 17% (58 cases, and 2 with no value). Over amorphous materials of all sorts, they were 1% high and 2% for 50 bond lengths, and 1% high and 13% for 53 coordination numbers. No formation energy or thermal conductivity was compared. Magnetisations were compared almost only for alloys rich in Fe, Co and Ni. The spins start parallel, so a dilute alloy can keep a moment here and really be no ferromagnet, as Co₄₅Y₅₅ did, with 0.12 T. Moduli for which DFT relaxed the atoms under strain, as here, weren't compared with measurements. In those that were, a learned potential proposed how the atoms shift, which relaxes them less fully, and so gives stiffer values. So this record's method is probably further below measured moduli, on average, than that comparison shows.", "properties": {"density": {"bar": "missed, with an error in a change of 9%, against a bar of 5.5% and 80% for predicting no change", "least_change_taken_as_resolved": "10%"}, "Young's modulus": {"bar": "unchecked", "least_change_taken_as_resolved": "22%"}}}, "atoms_in_the_cell": {"Ni": 29, "W": 71}, "density_g_per_cm3": 16.742, "youngs_modulus_gpa": 192.745, "mean_coordination": 12.62, "mean_bond_length_angstrom": 2.768, "formation_energy_ev_per_atom": 0.278, "bulk_modulus_gpa": 272.19, "shear_modulus_gpa": 69.735, "failures": [], "structure_from_the_learned_potential": {"cubic_cell_side_angstrom": 11.339, "positions_angstrom": {"Ni": [[1.764, 1.417, 4.682], [0.801, 7.86, 0.475], [0.192, 6.848, 4.199], [4.704, 6.019, 0.636], [9.831, 7.826, 11.094], [2.495, 6.31, 3.698], [0.122, 0.214, 5.915], [10.655, 2.08, 4.28], [10.108, 9.929, 7.62], [2.121, 10.304, 4.996], [7.79, 10.691, 7.69], [9.984, 5.259, 8.041], [6.942, 0.682, 3.545], [7.569, 5.202, 3.591], [8.218, 9.488, 10.071], [2.266, 8.718, 10.218], [6.22, 10.836, 9.789], [9.384, 0.241, 9.683], [2.049, 3.221, 6.616], [0.097, 7.218, 9.35], [1.882, 7.963, 5.513], [9.173, 1.135, 2.61], [8.886, 6.356, 1.57], [5.679, 4.791, 10.253], [5.067, 1.103, 1.952], [3.427, 4.333, 4.926], [2.112, 11.153, 9.757], [4.806, 3.598, 1.34], [9.286, 1.222, 7.331]], "W": [[2.666, 0.417, 7.057], [7.272, 0.09, 0.781], [1.309, 9.53, 7.615], [1.02, 3.915, 3.886], [10.874, 7.325, 6.778], [4.262, 1.267, 9.41], [5.389, 0.065, 7.446], [8.406, 9.896, 3.383], [3.475, 3.902, 10.362], [4.015, 9.71, 8.926], [10.959, 9.23, 5.02], [4.481, 7.029, 9.563], [11.303, 11.091, 3.334], [9.762, 3.909, 2.292], [11.047, 2.946, 6.591], [7.969, 4.252, 9.69], [6.484, 8.561, 8.083], [5.78, 2.943, 3.638], [6.425, 10.142, 5.364], [6.312, 7.407, 4.947], [9.082, 7.236, 3.922], [8.312, 2.863, 4.411], [3.483, 8.147, 1.234], [10.063, 5.374, 10.838], [5.734, 8.777, 11.15], [6.017, 4.495, 5.71], [11.135, 9.645, 9.962], [1.852, 2.353, 8.973], [4.071, 8.523, 3.906], [3.712, 4.872, 7.939], [2.829, 11.061, 2.651], [4.249, 2.402, 6.204], [8.261, 6.118, 6.258], [9.039, 0.098, 5.25], [8.928, 7.469, 8.693], [2.564, 4.664, 1.651], [5.735, 3.174, 8.284], [6.403, 7.242, 2.215], [4.044, 6.556, 5.927], [6.369, 5.906, 7.977], [8.341, 3.59, 7.095], [2.284, 7.182, 8.012], [6.845, 1.552, 6.028], [0.182, 1.1, 10.812], [8.076, 8.786, 1.141], [0.666, 3.703, 11.315], [0.122, 0.573, 8.25], [0.532, 1.912, 1.99], [7.504, 1.532, 9.051], [0.173, 5.887, 1.903], [1.382, 5.507, 5.992], [4.133, 10.74, 0.155], [2.874, 1.735, 0.451], [6.043, 2.254, 11.127], [3.249, 2.509, 3.098], [2.142, 6.15, 10.762], [5.675, 9.994, 2.48], [9.891, 10.842, 0.805], [1.294, 10.355, 0.788], [3.992, 9.187, 6.441], [8.554, 8.801, 6.105], [4.461, 0.329, 4.551], [7.234, 4.506, 1.054], [9.057, 2.363, 0.266], [10.517, 8.549, 2.185], [1.584, 8.606, 3.018], [4.852, 5.528, 3.212], [7.319, 6.761, 10.672], [10.221, 2.859, 9.182], [0.946, 4.797, 8.711], [10.164, 4.833, 4.989]]}}, "structure_relaxed_by_dft": {"cubic_cell_side_angstrom": 11.353, "positions_angstrom": {"Ni": [[1.75, 1.45, 4.71], [0.875, 7.883, 0.502], [0.15, 6.805, 4.191], [4.664, 6.04, 0.663], [9.919, 7.789, 11.151], [2.468, 6.302, 3.71], [0.06, 0.274, 5.923], [10.658, 2.103, 4.304], [10.1, 9.891, 7.675], [2.098, 10.33, 5.048], [7.79, 10.77, 7.64], [10.066, 5.211, 7.986], [6.944, 0.692, 3.488], [7.565, 5.224, 3.588], [8.274, 9.448, 10.064], [2.322, 8.75, 10.236], [6.286, 10.879, 9.787], [9.35, 0.201, 9.722], [2.076, 3.26, 6.661], [0.095, 7.163, 9.346], [1.894, 7.975, 5.512], [9.206, 1.107, 2.624], [8.894, 6.341, 1.625], [5.728, 4.818, 10.339], [5.053, 1.091, 1.946], [3.405, 4.271, 4.899], [2.113, 11.144, 9.745], [4.817, 3.614, 1.358], [9.312, 1.241, 7.323]], "W": [[2.687, 0.424, 7.066], [7.301, 0.099, 0.748], [1.263, 9.539, 7.604], [0.972, 3.976, 3.92], [10.879, 7.34, 6.787], [4.296, 1.257, 9.435], [5.392, 0.075, 7.44], [8.452, 9.945, 3.351], [3.481, 3.911, 10.373], [4.056, 9.717, 8.926], [10.98, 9.228, 5.028], [4.52, 7.02, 9.586], [11.341, 11.096, 3.353], [9.805, 3.928, 2.329], [11.11, 2.904, 6.641], [7.976, 4.233, 9.674], [6.588, 8.563, 8.126], [5.699, 2.955, 3.65], [6.4, 10.185, 5.34], [6.302, 7.436, 4.944], [9.073, 7.232, 3.969], [8.273, 2.849, 4.254], [3.51, 8.213, 1.257], [9.994, 5.316, 10.896], [5.729, 8.808, 11.135], [6.006, 4.517, 5.742], [11.178, 9.612, 10.011], [1.862, 2.315, 9.011], [4.063, 8.583, 3.9], [3.693, 4.923, 7.986], [2.813, 11.081, 2.685], [4.264, 2.417, 6.252], [8.242, 6.204, 6.311], [9.011, 0.114, 5.232], [8.961, 7.405, 8.718], [2.578, 4.678, 1.624], [5.725, 3.225, 8.318], [6.413, 7.242, 2.191], [4.02, 6.528, 5.865], [6.372, 5.916, 8.037], [8.334, 3.609, 7.045], [2.345, 7.243, 8.026], [6.872, 1.591, 5.996], [0.161, 1.072, 10.835], [8.102, 8.799, 1.13], [0.681, 3.695, 11.295], [0.114, 0.518, 8.289], [0.479, 1.913, 1.981], [7.542, 1.578, 9.024], [0.189, 5.891, 1.799], [1.361, 5.539, 6.041], [4.137, 10.75, 0.125], [2.848, 1.735, 0.46], [6.086, 2.289, 11.144], [3.174, 2.51, 3.023], [2.187, 6.183, 10.738], [5.695, 9.988, 2.444], [9.919, 10.827, 0.812], [1.332, 10.36, 0.775], [4.011, 9.173, 6.445], [8.539, 8.864, 6.103], [4.476, 0.389, 4.543], [7.267, 4.498, 1.062], [9.058, 2.384, 0.292], [10.533, 8.52, 2.202], [1.591, 8.598, 3.032], [4.811, 5.576, 3.209], [7.368, 6.793, 10.701], [10.216, 2.811, 9.211], [0.962, 4.771, 8.782], [10.118, 4.796, 5.089]]}}, "run_times": ["tight r²SCAN relaxation in our DFT code, 5 runs (100 atoms): 28 to 138 s each on 16 vCPUs (AMD EPYC, Intel Xeon).", "r²SCAN relaxations in our DFT code at a strain of each sign, 22 runs (100 atoms): 63 to 296 s each on 16 vCPUs (AMD EPYC, Intel Xeon)."]}